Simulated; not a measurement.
{"formula": "La2ZnPdO6", "space_group": "P2_1/c", "property": "Bader charges", "method": {"name": "r²SCAN, with Bader's analysis of the density", "program": "our DFT code", "known_error": "In our tests on over 100 crystals, our DFT code's and VASP's mean charges of an element differed by 0.01 e in the median, and by about 0.3 e at most, in perchlorates, where our DFT code's match a calculation with all the electrons."}, "notes": ["A Bader charge is not an oxidation state: in a salt it's usually smaller, and in an alloy it also counts how the atoms share the space.", "Our own script averages the atoms' charges, and gives any maximum of the density on a bond between two like atoms of a non-metal or metalloid to those atoms.", "The remaining notes are on the crystal's structure and ground state.", "The gap of an oxide of Zn, Cd, In or tetravalent Sn in r²SCAN is often half the real one."], "structure": {"cell": {"a": 5.583, "b": 5.652, "c": 9.673, "beta": 125.22}, "sites": [["La", "4e", 0.2594, 0.0451, 0.7496], ["Zn", "2a", 0, 0, 0], ["Pd", "2d", 0.5, 0, 0.5], ["O", "4e", 0.169, 0.0186, 0.253], ["O", "4e", 0.2573, 0.7064, 0.0448], ["O", "4e", 0.3409, 0.213, 0.0456]], "relaxed_in": "r²SCAN", "starting_structure": "a calculated one from the Alexandria database"}, "values": {"mean_charges_e": {"La": 2.17, "Zn": 1.4, "Pd": 1.42, "O": -1.19}, "mean_basin_volumes_Å3": {"La": 17.6, "Zn": 8.1, "Pd": 10.6, "O": 11.8}}, "ground_state": {"method": "r²SCAN", "program": "our DFT code", "energy_above_hull_meV_per_atom": 0, "magnetic_order": "none"}, "run_times": {"this_property": ["Our DFT code, r²SCAN single point with Bader charges (20 atoms, 150 k-points): 14 s on 16 vCPUs (AMD EPYC)."]}}